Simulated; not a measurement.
{"series": "Liners between Cu(111) and Co(0001)", "what_changes": "the liner, which is one sheet, a film of about 1 nm, or a few such films", "about": "These values are gathered from the members' own records, and the series may have further members that aren't given here. A pair of members is compared in the methods that have both. The methods disagree on it if two put it in opposite orders, each by more than any stated margin, and it's otherwise too close to tell if one is within that margin. Signs are counted likewise. A percentage is null where the mean size is within the margin. Agreement between methods doesn't show that they're right.", "quantities": [{"quantity": "the specific resistance at 300 K, in fΩ m²", "methods_and_checks": ["Landauer transmission at zero bias between perfect leads, by plane-wave DFT, with every method on one structure. The value is 1/G − (1/G₁ + 1/G₂)/2, where G₁ and G₂ are the ballistic conductances of the two leads alone. In a magnet each spin's resistance is found alone, and the two are combined in parallel. This method missed its lab check. On sharp joins of 27 pairs of elemental metals, the main method differed from the resistances measured in cold, mostly sputtered multilayers by a factor of 1.8 on average, with 16 too high, and several off by over threefold. A magnet counted by a quarter of the sum of its two spins' resistances. Without the 4 pairs that mix most in those samples the mean factor was 1.6. Where two pairs' measurements differ by over 75%, it ordered them rightly 83% of the time. Through a layer of h-BN it was many orders of magnitude under the one measurement, whose transferred sheet may not have been in clean contact. We found no usable measurement for a conducting liner, a residue or a compound's join."], "members": [{"member": "4 atomic planes of Ti(0001)"}, {"member": "7 atomic planes of N-terminated TiN(111)"}, {"member": "one sheet of graphene"}]}, {"quantity": "the work of adhesion (the least, where several interfaces were parted), in J/m²", "methods_and_checks": ["Plane-wave DFT, at 0 K, with the other methods as single points. Works of adhesion missed our lab check, on 12 similar pairs, nearly all with Cu. Clean cells at 0 K differed from the measurements, most of which were made hot, by 99% of their size on average (10 too high)."], "members": [{"member": "4 atomic planes of Ti(0001)"}, {"member": "7 atomic planes of N-terminated TiN(111)"}, {"member": "one sheet of graphene"}]}]}